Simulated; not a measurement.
{"formula": "(NH4)2Pd(C2O4)2·2H2O", "space_group": "P2_1/c", "property": "refractive index and optical absorption", "method": {"name": "r²SCAN+rVV10 by independent particles, moved to HSE06's gap, without excitons, local fields, phonons or spin–orbit coupling", "program": "dft", "known_error": "In our tests on three crystals of molecules or rare-gas atoms the refractive index was 6 to 9% too high, partly because their relaxed cells are denser than the measured ones."}, "notes": ["If this gap lies between the filled and the empty d levels of Pd, excitations within that shell can absorb light far below it.", "The onsets rest on HSE06's gap, which is too narrow in such crystals, and leave out excitons, which lower a real edge and so take back much of that error, or reverse it. In our two tests, that gap lay 0.3 and 0.4 eV above the measured edge of absorption.", "Coordinates of k are in the reciprocal axes of the conventional cell.", "The remaining notes are on the crystal's structure and ground state.", "In a crystal of molecules, the gap in r²SCAN+rVV10 was typically 35 to 45% narrower than by G₀W₀ in our tests."], "caution": "Some of these results are doubtful; see the notes after them.", "structure": {"cell": {"a": 6.561, "b": 13.879, "c": 6.019, "beta": 107.75}, "sites": [["N", "4e", 0.4286, 0.1502, 0.0203], ["H", "4e", -0.0189, 0.2641, 0.4865], ["H", "4e", 0.1127, 0.1742, 0.4672], ["H", "4e", 0.3009, 0.1885, 0.0443], ["H", "4e", 0.3801, 0.11, 0.8701], ["H", "4e", 0.4604, 0.7009, 0.4889], ["H", "4e", 0.5028, 0.6061, 0.3398], ["Pd", "2a", 0, 0, 0], ["C", "4e", 0.2502, 0.5094, 0.962], ["C", "4e", 0.2672, 0.6091, 0.8559], ["O", "4e", 0.1048, 0.2264, 0.5722], ["O", "4e", 0.1322, 0.0531, 0.3228], ["O", "4e", 0.1704, 0.6176, 0.6352], ["O", "4e", 0.3488, 0.006, 0.6681], ["O", "4e", 0.3708, 0.6726, 0.9813]], "relaxed_in": "r²SCAN+rVV10", "starting_structure": "a measured one from the Crystallography Open Database"}, "values": {"refractive_index_at_long_wavelengths": 1.65, "electronic_permittivity": 2.74, "refractive_index_at_589_nm": 1.68, "refractive_index_at_589_nm_by_polarisation": {"at 21° from a": 1.5, "along b": 1.65, "at 39° from c": 1.88}, "birefringence_at_long_wavelengths": 0.34, "birefringence_at_589_nm": 0.377, "abbe_number": 32, "onset_of_direct_absorption_at_1_per_μm_eV": 4.74, "onset_above_band_gap_eV": 0.38, "onset_of_direct_absorption_at_10_per_μm_eV": 4.96, "direct_absorption_at_589_nm_per_μm": 0, "efficiency_of_an_ideal_solar_cell_0.5_μm_thick_by_direct_absorption_percent": 0.0}, "ground_state": {"method": "r²SCAN+rVV10", "program": "dft", "energy_above_hull_meV_per_atom": 79, "magnetic_order": "none"}, "notes_on_the_results": {"notes": ["Every transition is moved up by 1.62 eV, which makes the least direct gap 4.37 eV, as in HSE06. That is also its band gap, to within 0.02 eV.", "The transition across r²SCAN+rVV10's least direct gap, at the zone-boundary point k = (0.5, 0, 0), is forbidden or nearly so: its Kane energy 2|p|²/m is under 0.01 eV. The first transition at that point whose mean Kane energy is 1 eV or more lies 1.32 eV higher.", "Direct absorption that is under 1 per μm, but can still matter in a thick piece, begins at the least direct gap of 4.37 eV.", "Some polarisation reaches 1 per μm at 4.71 eV, and at 4.92 eV all of them do, a spread of 0.21 eV. The first polarisation lies nearly perpendicular to the ab plane and the last at 8° from a, 75° apart.", "Up to 11 eV, the mean ε₂, smoothed by 0.1 eV, has 5 peaks, of which the lowest in energy and the most prominent are 1.6 at 5.1 eV, 5.8 at 5.7 eV, 2.5 at 6.8 eV and 1.4 at 7.7 eV.", "Spin–orbit coupling, which is left out, narrows the band gap by 0.05 eV, and may move the onsets by as much.", "The remaining notes are on the crystal's structure and ground state.", "Its volume ends 7% smaller than in the measured structure from which it began. The calculation leaves out thermal and zero-point expansion."]}, "run_times": {"this_property": ["HSE06 single point with band energies (58 atoms, 18 k-points, bands at 10 k-points): 41 s on 32 vCPUs (Intel Xeon).", "r²SCAN+rVV10 single point with independent-particle optics (58 atoms, 40 k-points, 258 bands, k·p interpolation between the k-points): 40 s on 16 vCPUs (AMD EPYC).", "r²SCAN+rVV10 single point with independent-particle optics (58 atoms, 40 k-points, 1 k-point for the optics, 89 empty bands): 38 s on 16 vCPUs (Intel Xeon).", "Together these used 43 vCPU-minutes."]}}